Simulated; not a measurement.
{"formula": "FrMoF6", "space_group": "Immm", "property": "magnetic ordering temperature, exchange couplings and magnons", "method": {"name": "r²SCAN+U (U = 2.7 eV on Mo) fit to collinear orders' energies, with a classical Monte Carlo", "program": "The DFT code and UppASD 6.0.2", "known_error": "On oxides and fluorides with a U it was mostly too low, and came within a quarter of the measured ordering temperature for 7 of 9 in our first test but only 1 of 11 in a second, where it gave 0.1 to 2 times the measured one, and it was far too high for a ferromagnetic iodide."}, "notes": ["These values belong to the calculated collinear order, which may well not be the real one, and another order would have others.", "The couplings are from the energies of collinear orders, with the relaxed crystal held. 12 runs were made, in cells of up to 32 atoms. The k-meshes have 12 to 24 points.", "The values leave out spin–orbit coupling.", "The remaining notes are on the crystal's structure and ground state.", "Nearly all the compounds of Fr from which the hull is built are copies of like elements' compounds, so a missing competing phase is likelier than usual.", "The gap in r²SCAN+U may be too narrow, but a U on Mo or W can also open a gap in a crystal that is really a metal.", "r²SCAN+U can choose the wrong magnetic order, or give one to a crystal that really has none.", "A U can give moments to a compound with one d electron that really has none, as it does the metal SrVO₃, and VO₂, whose ions really pair.", "With a U, an order of the d orbitals can distort a crystal far more than it really does."], "caution": "Some of these results are doubtful; see the notes after them.", "structure": {"cell": {"a": 6.976, "b": 7.155, "c": 9.93}, "sites": [["Fr", "2a", 0, 0, 0], ["Mo", "2c", 0.5, 0.5, 0], ["F", "4i", 0, 0, 0.3078], ["F", "8n", 0.314, 0.3096, 0]], "relaxed_in": "r²SCAN+U (U = 2.7 eV on Mo)", "starting_structure": "a guess, made by putting other elements into another crystal's structure, with its cell estimated from like compounds, by learned potentials and a fit to DFT's volumes"}, "values": {"curie_temperature_K": null}, "ground_state": {"method": "r²SCAN+U", "program": "dft", "energy_above_hull_meV_per_atom": 0, "magnetic_order": "ferromagnetic", "kind_of_order_is_decided_in_this_method": false}, "notes_on_the_results": {"notes": ["The fit is too poor for any of the figures below to be given as a value. Such a misfit comes from couplings of more than two spins, from orbitals that are filled differently in different orders, or from longer couplings than could be fitted.", "They are fitted to E = −Σ J e·e over pairs of unit vectors, so a positive J favours parallel spins. There are 3 couplings, out to 7.2 Å, which take in those of longer bonds. Of the couplings, 2 are too small to tell from none, and taken as none. The fit misses the energies by 0.00 meV per spin, where those energies span 0.00 meV per spin. The spins are Mo 1.0 μB, by the orders' net moments.", "No coupling reaches 0.01 meV, so its spins are as good as free, and there are no values.", "The remaining notes are on the crystal's structure and ground state.", "The crystal's relaxation began in space group Fm-3m with 8 atoms in the primitive cell, and didn't keep that symmetry.", "The magnetic order is undecided, since the lowest states are too close to rank with confidence."]}, "run_times": {"this_property": ["r²SCAN+U single point, 8 runs (16 atoms, 24 k-points, spin-polarised): 43 to 75 s each on 4 vCPUs (Intel Xeon), summing to 8.4 min.", "r²SCAN+U single point, 4 runs (32 atoms, 12 k-points, spin-polarised): 18 to 43 s each on 16 vCPUs, summing to 2.2 min.", "Together these used 69 vCPU-minutes."]}}